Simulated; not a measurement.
{"formula": "LiSr2Ge3", "space_group": "Fmmm", "property": "Seebeck coefficient against doping and temperature", "of": {"carriers": "holes"}, "method": {"name": "Boltzmann equation at a constant relaxation time, on r²SCAN's bands with spin–orbit coupling", "program": "The DFT code and BoltzTraP2 26.3.1", "known_error": "In our tests on six undoped semimetals at 300 K, it had the wrong sign in four, and missed the measured coefficients by 9 to 177 μV/K. In later tests with the DFT code on ScAs and WSi₂, whose bands overlap by over 1 eV, it had the right signs, and missed their small coefficients by up to 7 μV/K. Our only test on a doped crystal whose bands overlap by over 0.1 eV in r²SCAN was Cu₃SbSe₄, which is really a semiconductor, and there it missed measured coefficients by up to 340 μV/K."}, "notes": ["BoltzTraP2 interpolated the bands from 706 k-points that symmetry leaves distinct, and misses further points near the edges by about 2 meV.", "Each mass is that of one parabolic band with as many holes and the same conductivity or Seebeck coefficient. Those are of the holes alone, and count the undoped crystal's own among them.", "While one sign of carrier conducts, the coefficient depends on how the relaxation time changes with energy, and not on its length. The second set of values has scattering in proportion to the density of states, which in doped crystals missed measurements by more, nearly always falling short, and sometimes had the wrong sign. Among undoped semimetals it had the measured sign in CoSi, NbP, NbAs, TaAs and ScAs, but on r²SCAN's bands not in Fe₂VAl.", "Doping only moves the Fermi level in the static crystal's bands, which is crude at 10²¹ per cm³. Phonon drag and polarons are left out, and whether the crystal can be so doped or so heated isn't calculated."], "caution": "Some of these results are doubtful; see the notes after them.", "structure": {"cell": {"a": 8.697, "b": 9.205, "c": 14.97}, "sites": [["Li", "8i", 0, 0, 0.1659], ["Sr", "8f", 0.25, 0.25, 0.25], ["Sr", "8h", 0, 0.2588, 0], ["Ge", "8i", 0, 0, 0.3341], ["Ge", "16n", 0.2497, 0, 0.0827]], "relaxed_in": "r²SCAN", "starting_structure": "a calculated one from the Materials Project"}, "values": {"net_doping_per_cm3": [1e+18, 1e+19, 1e+20, 1e+21], "seebeck_coefficient_microvolt_per_K": {"300 K": [-7, -7, -6, 10], "600 K": [-19, -19, -16, 13], "900 K": [-28, -28, -24, 11]}, "seebeck_coefficient_with_scattering_by_density_of_states_microvolt_per_K": {"300 K": [5, 5, 8, 27], "600 K": [26, 27, 31, 30], "900 K": [34, 34, 37, 23]}, "seebeck_coefficient_by_axis_microvolt_per_K": {"a": {"300 K": [2, 2, 4, 7], "600 K": [-9, -9, -6, 8], "900 K": [-21, -21, -18, 3]}, "b": {"300 K": [13, 13, 15, 21], "600 K": [30, 30, 32, 36], "900 K": [40, 41, 42, 46]}, "c": {"300 K": [-50, -51, -56, -138], "600 K": [-99, -100, -105, -165], "900 K": [-130, -130, -135, -134]}}, "conductivity_over_relaxation_time_1e18_per_ohm_m_s": {"300 K": [36, 36, 36, 37], "600 K": [38, 38, 38, 39], "900 K": [41, 41, 41, 40]}, "conductivity_over_relaxation_time_by_axis_1e18_per_ohm_m_s": {"a": {"300 K": [56, 56, 56, 64], "600 K": [60, 60, 59, 65], "900 K": [65, 64, 64, 65]}, "b": {"300 K": [28, 28, 29, 46], "600 K": [30, 30, 31, 47], "900 K": [33, 33, 34, 48]}, "c": {"300 K": [26, 25, 23, 2.1], "600 K": [26, 25, 23, 4.5], "900 K": [27, 26, 24, 8.1]}}, "undoped_seebeck_coefficient_microvolt_per_K": {"300 K": -7, "600 K": -19, "900 K": -28}, "undoped_seebeck_coefficient_with_scattering_by_density_of_states_microvolt_per_K": {"300 K": 5, "600 K": 26, "900 K": 34}, "undoped_seebeck_coefficient_by_axis_microvolt_per_K": {"a": {"300 K": 2, "600 K": -9, "900 K": -21}, "b": {"300 K": 13, "600 K": 30, "900 K": 40}, "c": {"300 K": -50, "600 K": -99, "900 K": -129}}, "undoped_conductivity_over_relaxation_time_1e18_per_ohm_m_s": {"300 K": 36, "600 K": 38, "900 K": 41}, "undoped_conductivity_over_relaxation_time_by_axis_1e18_per_ohm_m_s": {"a": {"300 K": 56, "600 K": 60, "900 K": 65}, "b": {"300 K": 28, "600 K": 30, "900 K": 33}, "c": {"300 K": 26, "600 K": 26, "900 K": 27}}, "undoped_carriers_of_each_sign_per_cm3": {"300 K": 4.5e+20, "600 K": 4.9e+20, "900 K": 5.6e+20}, "fermi_level_below_the_valence_band_top_eV": {"300 K": [0.32, 0.32, 0.33, 0.49], "600 K": [0.32, 0.32, 0.34, 0.5], "900 K": [0.34, 0.34, 0.35, 0.51]}, "conductivity_mass_in_electron_masses": {"300 K": [0.61, 0.61, 0.63, 0.77], "600 K": [0.64, 0.64, 0.66, 0.81], "900 K": [0.69, 0.69, 0.71, 0.86]}, "seebeck_mass_in_electron_masses": {"300 K": [0.66, 0.66, 0.67, 0.49], "600 K": [0.63, 0.63, 0.63, 0.49], "900 K": [0.59, 0.59, 0.59, 0.5]}, "highest_power_factor_over_relaxation_time_1e10_W_per_m_K2_s": {"300 K": 0.36, "600 K": 0.61, "900 K": 0.47}, "doping_at_that_power_factor_per_cm3": {"300 K": 1e+21, "600 K": 1e+21, "900 K": 1e+21}, "seebeck_coefficient_at_that_power_factor_microvolt_per_K": {"300 K": 10, "600 K": 13, "900 K": 11}, "overlap_of_these_bands_eV": 0.46}, "ground_state": {"method": "r²SCAN", "program": "dft", "energy_above_hull_meV_per_atom": 0, "magnetic_order": "none"}, "notes_on_the_results": {"notes": ["The undoped crystal's own electrons and holes change the coefficient by 10 μV/K or more up to 10²⁰ per cm³ at 300 K, up to 10²¹ at 600 K and up to 10²¹ at 900 K, and the second set's often at heavier doping and lower temperature too. Those values, of which some even have their sign reversed, hang on the overlap, and on giving electrons and holes the same relaxation time. r²SCAN can close a real gap. HSE06 gives these bands no gap.", "The bands have an overlap of 0.46 eV, against an overlap of 0.47 eV without spin–orbit coupling. A narrow gap or an overlap can change much with the method, and these results with it.", "Within 0.3 eV of their top, the valence bands have maxima at a point near k = (0, 0.83, 1) (2 valleys). Here k is in the reciprocal axes of the conventional cell. Valleys with a barrier of under 15 meV between them count as one.", "If the real crystal has a gap, even HSE06 may leave it too narrow or closed, since the structure was relaxed without one, which can move the bonds that set it.", "The undoped values hang on the overlap, and the coefficient above all on the assumption that electrons and holes have the same relaxation time. At 300, 600 and 900 K the two sets disagree even in its sign, so the bands alone don't settle it.", "The values without an axis are for grains of all orientations side by side. It can conduct under 5% as well along c as it does at best, so the coefficient there is of little use, and a few carriers of the other sign can set it.", "The highest power factor is sought among the dopings of 10¹⁷ to 10²¹ per cm³ that give the coefficient the carriers' own sign, and leave the Fermi level within 0.5 eV of the overlap. At 300, 600 and 900 K it is still rising at one of those limits. At 300, 600 and 900 K its coefficient is under 100 μV/K in size, so the carriers' own conduction of heat would leave a poor thermoelectric."]}, "run_times": {"this_property": ["r²SCAN+SOC single point with band energies, 4 runs (12 atoms, 192 k-points): from 29 s (bands at 32 k-points) to 94 s (bands at 252 k-points) on 16 vCPUs (AMD EPYC), summing to 4.4 min.", "BoltzTraP2, band interpolation and Boltzmann transport (12 atoms, 8 bands, 706 irreducible k-points): 17 s on 4 vCPUs (AMD EPYC).", "BoltzTraP2, band interpolation and search for valleys (12 atoms, 8 bands, 706 irreducible k-points): 14 s on 4 vCPUs (AMD EPYC).", "Together these used 73 vCPU-minutes."]}}